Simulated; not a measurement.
{"formula": "La2Ir2Pt2P3", "space_group": "I-4m2", "property": "optical response and colour of a metal", "method": {"name": "r²SCAN", "program": "dft", "known_error": "In our tests on 21 metals, its reflectance near 633 nm missed the measured one by 4 percentage points in the median, but by 19 to 28 in copper, TiN and AuAl₂, and in an earlier test by 38 in VN."}, "notes": ["The spectrum is that of independent particles, without local fields or spin–orbit coupling. The free electrons' damping isn't calculated, but taken as 0.1 eV. The transitions between bands are smeared by 0.1 eV, and their lifetimes, which would smooth peaks and dips, are left out.", "A reflectance is a flat surface's at normal incidence, and the colour is that of its mirror reflection in daylight. They and ε are means over polarisations. The film is free-standing and has that mean ε, and the sunlight is AM1.5G. The sphere is far smaller than the wavelength, and a value for a range is a mean over photon energy. The dip is the lowest clear local minimum from 390 to 750 nm, and its place is only rough.", "r²SCAN misplaces the f levels of La, so the transitions from or to them are unreliable.", "The lowest plasmon is taken as the first energy at which ε₁ rises through zero with an ε₂ under 2, or under 5 if that zero is sharp. The strongest peak of energy loss can lie far higher. Over 8 eV ε₁ often grazes zero, so the plasmon can be many eV wide, and another zero could have counted. Its energy hasn't been tested against measurement."], "values": {"unscreened_plasma_energy_of_free_electrons_eV": 2.65, "least_unscreened_plasma_energy_over_polarisations_eV": 1.96, "polarisation_of_plasmon_and_onset": "across c", "lowest_plasmon_eV": 16.31, "interband_onset_eV": null, "reflectance_percent": {"450 nm": 44, "550 nm": 38, "633 nm": 44, "650 nm": 45}, "permittivity_at_633_nm": {"ε1": 6.3, "ε2": 15}, "dip_in_reflectance": {"wavelength_nm": 560, "reflectance_percent": 38}, "interband_ε2": {"0.5 eV": 18, "0.75 eV": 12, "1 eV": 10, "1.25 eV": 18, "1.5 eV": 21, "2 eV": 14, "3 eV": 14, "5 eV": 11}, "colour_CIELAB": {"L*": 70, "a*": 2, "b*": -4, "C*": 4}, "sunlight_absorbed_by_an_opaque_piece_percent": 54, "daylight_through_a_10_nm_film_percent": 33, "width_of_hyperbolic_range_eV": 0.0, "absorption_of_a_small_sphere_in_water_um2_per_um3": {"400 to 700 nm": 11, "700 to 1350 nm": 3.9}, "mean_interband_ε2_from_800_to_2500_nm": 15}, "structure": {"cell": {"a": 4.11, "c": 19.513}, "sites": [["La", "4e", 0, 0, 0.1272], ["Ir", "4f", 0, 0.5, 0.501], ["Pt", "4e", 0, 0, 0.3073], ["P", "2c", 0, 0.5, 0.25], ["P", "4e", 0, 0, 0.4293]], "relaxed_in": "r²SCAN", "starting_structure": "a calculated one, made by putting other elements into a structure from the Materials Project or the Crystallography Open Database and relaxing it with the learned potential PET-OMat"}, "ground_state": {"method": "r²SCAN", "program": "dft", "energy_above_hull_meV_per_atom": 0, "magnetic_order": "none"}, "notes_on_the_results": {"notes": ["The free electrons' plasma energy is 2.65 eV (2.9 across c and 2.0 along c). The plasmon is given for light polarised across c, where the crystal conducts best. That polarisation's ε₁ first rises through zero at 0.68 eV, but with an ε₂ of 15 that is too damped to count as a plasmon. The lowest zero that is sharp, or has little loss, is the plasmon at 16.31 eV.", "Up to 8 eV, the mean ε₂ of the transitions between bands has local peaks of 22 at 1.6 eV and 16 at 2.8 eV. For light polarised across c, the ε₂ of the transitions between bands is already over 1 at 0.3 eV, the lowest energy that is looked at, so no onset is given. A clear window, in which it stays under 1 just above the plasmon, is looked for only where the plasmon lies under 5 eV.", "At 633 nm, depending on the polarisation, it reflects 45% across c and 42% along c, a contrast of 3 points.", "Between 0.5 and 5 eV, a small sphere of it in water absorbs with its most prominent peak at 2.08 eV, where its cross-section for each volume is 11 μm² per μm³ and ε is 4.6 + 12i for the polarisation that absorbs most. By 5 eV that cross-section has risen further, to 37. The sphere's plasmon needs ε₁ near −3.5 and a small ε₂.", "From 5.55 eV to 6.56 eV, ε₁ is negative for one polarisation and positive for another, and that is the widest of several such stretches. But to count as hyperbolic it has to be larger in size than ε₂ in both, and no such range is 0.05 eV wide. Within that stretch it comes nearest at 6.24 eV, where ε is 0.80 + 7.4i across c and −1.1 + 7.9i along c."]}, "run_times": {"this_property": ["r²SCAN single point with independent-particle optics (9 atoms, 512 k-points, 93 empty bands, k·p interpolation between the k-points): 20 min on 4 vCPUs (AMD EPYC)."]}}